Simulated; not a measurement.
{"formula": "CuNbS3", "space_group": "Cmcm", "property": "band gap", "method": {"name": "HSE06, without phonons or spin–orbit coupling", "program": "dft", "known_error": "In our tests HSE06 closed several narrow gaps, of up to 0.3 eV, and an optical one of 0.75 eV. A zero can also be false where the real crystal has a lower symmetry."}, "notes": ["The calculation keeps the crystal's symmetry, so it could miss a gap that needs orbitals or charges to order, or atoms to pair.", "The remaining notes are on the crystal's structure and ground state.", "r²SCAN puts Cu's and Ag's filled d levels too high, so such a compound's gap is typically 0.6 to 1.1 eV too narrow, and can close."], "caution": "The crystal's structure or ground state is in some doubt; see the notes after the results.", "structure": {"cell": {"a": 3.382, "b": 12.629, "c": 7.759}, "sites": [["Cu", "4a", 0, 0, 0], ["Nb", "4c", 0, 0.263, 0.25], ["S", "4c", 0, 0.914, 0.25], ["S", "8f", 0, 0.3389, 0.5674]], "relaxed_in": "r²SCAN", "starting_structure": "a calculated one from the Alexandria database"}, "values": {"band_gap_eV": 0.0}, "ground_state": {"method": "r²SCAN", "program": "dft", "energy_above_hull_meV_per_atom": 79, "band_gap_eV": 0.0, "magnetic_order": "none"}, "notes_on_the_results": {"notes": ["The valence and conduction bands overlap, by at least 0.26 eV.", "The remaining notes are on the crystal's structure and ground state.", "The crystal lies 79 meV per atom above another structure of this formula, one built by analogy with a form of CuTaS₃, in space group Pnma."]}, "run_times": {"this_property": ["HSE06 single point with band energies (10 atoms, 108 k-points, bands at 8 k-points): 21 s on 16 vCPUs (AMD EPYC).", "HSE06 single point (10 atoms, 108 k-points): 19 s on 16 vCPUs (AMD EPYC).", "Together these used 11 vCPU-minutes."]}}